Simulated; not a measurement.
{"formula": "MoAl4", "space_group": "Cm", "property": "orbital make-up of the electronic states", "method": {"name": "r²SCAN, with Löwdin's projections of the states", "program": "our DFT code", "known_error": "In our tests on 61 crystals, our DFT code and VASP agreed within 0.05 eV on a centre and 1 point on a share nine times in ten, but another choice of orbitals often changes a share by 10 to 60% of itself, and typically moves a centre by 0.1 eV, or by 0.3 for an early metal's d and 0.7 for a metal's p."}, "notes": ["Our DFT code projects the states on free atoms' orbitals, made orthogonal by Löwdin's method, and our own script averages over energy, so counts and shares are approximate.", "A shell's centre is the mean energy of the middle 80% of its filled states, over all its element's atoms, and its marks are the means around their 10% and 90% points. Its count includes its share of the bonds, so a formally empty shell has one too.", "Energies are from the Fermi level, and states are counted down to −17 eV. A shell may have gaps between its marks, so its centre is a mean and needn't be a level. Weight in a distant band can pull a mark far out, and the centre too.", "Densities of states are of both spins, and are converged to about 5%, except beside narrow peaks and in dips. Those at the Fermi level are averaged over about 0.1 eV, so beside a steep edge they take in its tail.", "The rest of the states lies in shells that aren't named, such as most elements' outer s, or in no orbital, as between the atoms. Most metals' empty p shells aren't projected on, so their neighbours' counts and shares take in part of that weight."], "structure": {"cell": {"a": 5.239, "b": 17.703, "c": 5.194, "beta": 99.67}, "sites": [["Mo", "2a", 0, 0, 0], ["Mo", "4b", 0.1579, 0.3629, 0.6616], ["Al", "2a", 0.4883, 0, 0.8419], ["Al", "2a", 0.8433, 0, 0.4811], ["Al", "4b", 0.171, 0.1176, 0.7743], ["Al", "4b", 0.2924, 0.2336, 0.4127], ["Al", "4b", 0.3147, 0.3755, 0.1841], ["Al", "4b", 0.3353, 0.0768, 0.302], ["Al", "4b", 0.4655, 0.2492, 0.9204]], "relaxed_in": "r²SCAN", "starting_structure": "a calculated one from the Materials Project"}, "values": {"filled_shells": {"Mo 4d": {"electrons_per_atom": 5.8, "centre_eV": -1.92, "lower_mark_eV": -4.7, "upper_mark_eV": -0.4}, "Al 3p": {"electrons_per_atom": 2.0, "centre_eV": -3.66, "lower_mark_eV": -7.9, "upper_mark_eV": -0.8}}, "states_at_the_fermi_level_per_eV_per_atom": 0.37, "mean_states_per_eV_per_atom_in_ranges_from_the_fermi_level": {"−1.5 to 0 eV": 0.63, "−0.3 to 0 eV": 0.48, "0 to 0.3 eV": 0.18, "0 to 1.5 eV": 0.24}, "shares_at_the_fermi_level_percent": {"Mo 4d": 56, "Al 3p": 32, "the rest": 12}, "states_at_the_fermi_level_per_eV_per_atom_of_its_element": {"Mo 4d": 1.03, "Al 3p": 0.15}}, "ground_state": {"method": "r²SCAN", "program": "our DFT code", "energy_above_hull_meV_per_atom": 44, "magnetic_order": "none"}, "notes_on_the_results": {"notes": ["Within 1.5 eV of the Fermi level the density of states, per eV and atom and averaged over about 0.1 eV, is highest (0.85) at −0.95 eV. Within 1.5 eV of the Fermi level it is lowest (0.097) at +0.30 eV."]}, "run_times": {"this_property": ["Our DFT code, r²SCAN single point with density of states (15 atoms, 7×7×7 k-mesh, 13×13×13 k-mesh for the density of states): 66 s on 16 vCPUs (AMD EPYC)."]}}